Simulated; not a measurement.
{"formula": "Ag8ZnGa2", "space_group": "C2/m", "property": "orbital make-up of the electronic states", "method": {"name": "r²SCAN, with Löwdin's projections of the states", "program": "our DFT code", "known_error": "In our tests on 61 crystals, our DFT code and VASP agreed within 0.05 eV on a centre and 1 point on a share nine times in ten, but another choice of orbitals often changes a share by 10 to 60% of itself, and typically moves a centre by 0.1 eV, or by 0.3 for an early metal's d and 0.7 for a metal's p."}, "notes": ["Our DFT code projects the states on free atoms' orbitals, made orthogonal by Löwdin's method, and our own script averages over energy, so counts and shares are approximate.", "A shell's centre is the mean energy of the middle 80% of its filled states, over all its element's atoms, and its marks are the means around their 10% and 90% points. Its count includes its share of the bonds, so a formally empty shell has one too.", "In our tests against measurement (in arXiv:1505.05245 and arXiv:2007.11150), r²SCAN put the d states of Zn and Cd 1.6 to 3.2 eV too high.", "Energies are from the Fermi level, and states are counted down to −12 eV, or −17 for Zn 3d, Ga 4s and Ga 4p. A shell may have gaps between its marks, so its centre is a mean and needn't be a level. Weight in a distant band can pull a mark far out, and the centre too.", "Densities of states are of both spins, and are converged to about 5%, except beside narrow peaks and in dips. Those at the Fermi level are averaged over about 0.1 eV, so beside a steep edge they take in its tail."], "caution": "Some of these results are doubtful; see the notes after them.", "values": {"filled_shells": {"Ag 4d": {"electrons_per_atom": 9.8, "centre_eV": -5.12, "lower_mark_eV": -6.4, "upper_mark_eV": -3.8}, "Zn 3d": {"electrons_per_atom": 10.0, "centre_eV": -7.71, "lower_mark_eV": -7.8, "upper_mark_eV": -7.1}, "Ga 4s": {"electrons_per_atom": 1.4, "centre_eV": -6.33, "lower_mark_eV": -9.3, "upper_mark_eV": -1.2}, "Ga 4p": {"electrons_per_atom": 2.6, "centre_eV": -3.51, "lower_mark_eV": -7.2, "upper_mark_eV": -0.5}}, "states_at_the_fermi_level_per_eV_per_atom": 0.24, "mean_states_per_eV_per_atom_in_ranges_from_the_fermi_level": {"−1.5 to 0 eV": 0.27, "−0.3 to 0 eV": 0.25, "0 to 0.3 eV": 0.25, "0 to 1.5 eV": 0.25}, "shares_at_the_fermi_level_percent": {"Ga 4p": 34, "Ag 4d": 13, "Ga 4s": 7, "the rest": 46}, "states_at_the_fermi_level_per_eV_per_atom_of_its_element": {"Ag 4d": 0.042, "Zn 3d": 0.004, "Ga 4s": 0.087, "Ga 4p": 0.46}}, "structure": {"cell": {"a": 14.472, "b": 4.149, "c": 6.375, "beta": 105.98}, "sites": [["Ag", "4i", 0.093, 0, 0.4523], ["Ag", "4i", 0.1796, 0, 0.9211], ["Ag", "4i", 0.3605, 0, 0.8051], ["Ag", "4i", 0.4537, 0, 0.2658], ["Zn", "2a", 0, 0, 0], ["Ga", "4i", 0.2771, 0, 0.3571]], "relaxed_in": "r²SCAN", "starting_structure": "a calculated one from the Alexandria database"}, "ground_state": {"method": "r²SCAN", "program": "our DFT code", "energy_above_hull_meV_per_atom": 28, "magnetic_order": "none"}, "notes_on_the_results": {"notes": ["Within 1.5 eV of the Fermi level the density of states, per eV and atom and averaged over about 0.1 eV, is highest (0.30) at the lower end of that range. Within 1.5 eV of the Fermi level it is lowest (0.23) at +0.05 eV.", "The rest of the states lies in shells that aren't named, such as most elements' outer s, or in no orbital, as between the atoms. At the Fermi level it is so large that the named shells are a poor description. Most metals' empty p shells aren't projected on, so their neighbours' counts and shares take in part of that weight."]}, "run_times": {"this_property": ["Our DFT code, r²SCAN single point with density of states (11 atoms, 486 k-points, 3,179-point k-mesh for the density of states): 91 s on 16 vCPUs (AMD EPYC)."]}}